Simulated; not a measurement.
{"material": "amorphous Nb₀.₇Hf₀.₃O₂.₃₅ on 4H-SiC", "family": "amorphous insulators on GaN and silicon carbide", "design": {"channel": "4H-SiC", "host": "Nb", "guest": "Hf", "share": 0.3, "nitrogen": 0}, "what": "one periodic stack of amorphous Nb₀.₇Hf₀.₃O₂.₃₅ and 4H-SiC(0001), with two interfaces", "formula": "Hf8Nb20C120H24O78Si120", "method": "Quenched from the melt with the learned potential PET-MAD, and partly relaxed in r²SCAN with the channel's inner planes held. The barriers use this stack's line-up, HSE06 edges for the channel, and dielectric-dependent PBE0 edges for the vibrating glass. The channel is two mirrored halves, whose backs are capped with hydrogen and face each other across a gap.", "check_against_measurements": {"summary": "Barriers for holes were compared with 18 photoemission values from three groups, mostly of simple oxides on GaN. A change of insulator within one group's values was 0.63 eV off, against 1.03 eV for predicting no change, but among the metal oxides alone it was hardly better than predicting no change. Barriers for electrons failed the same check (1.6 eV off, no better than no change), and oxynitrides, the interface's own dipole and the other properties are unchecked.", "properties": {"barrier for holes": {"bar": "missed, with an error in a change of 0.63 eV, where 0.5 was allowed and predicting no change gives 1.03", "least_change_taken_as_resolved": "0.65 eV"}}, "failed": {"barrier for electrons": "an error in a change of 1.63 eV, against a bar of 0.50 and 1.60 for predicting no change"}}, "known_limit": "Against 12 measured cases on GaN and SiC, ten of this method's conduction edges were within about 0.8 eV, as often high as low. MgO's was about 3 eV too low, and that of an oxide of Al and Ti 1.5 eV too high. So a change in the barrier for electrons between insulators was no better than predicting none.", "caveats": ["By our own rule, a cell is partly crystallised if its cations' strongest Bragg peak is over half a perfect crystal's. Glassy ones have 0.15 to 0.4 of it, and some lie between.", "The hybrid's gaps of these glasses can miss those of real films by about 2 eV either way. Silica's is 9.9 eV against a measured 8.9 (Afanas'ev and Stesmans, 2000), and MgO's barriers on GaN are 2.3 eV for holes and 0.1 for electrons, against a measured 1.2 and 2.8 (Supardan and colleagues, 2019)."], "quench_ps": 13.8, "partly_crystallised": false, "strongest_bragg_peak_of_the_cations": 0.32, "barriers_ev": {"electrons": 0.319, "holes": 2.083}, "r2scan_gap_at_one_k_point_ev": 1.976, "largest_force_left_ev_angstrom": 0.106, "structure_from_learned_potential": {"lattice_angstrom": [[9.228, 5.328, 0.0], [-9.228, 5.328, 0.0], [0.0, 0.0, 48.437]], "sites_fractional": [["Si", 0.0025, 0.5015, 0.5667], ["Si", 0.1655, 0.8367, 0.5666], ["Si", 0.0004, 0.0029, 0.5649], ["Si", 0.1668, 0.3342, 0.5642], ["Si", 0.3404, 0.6734, 0.5667], ["Si", 0.3323, 0.1681, 0.5656], ["Si", 0.4967, 0.4987, 0.5648], ["Si", 0.6685, 0.8387, 0.5655], ["Si", 0.5026, 0.0069, 0.5664], ["Si", 0.6673, 0.3388, 0.5667], ["Si", 0.8299, 0.6675, 0.5654], ["Si", 0.8391, 0.1713, 0.5664], ["C", 0.1699, 0.6702, 0.5544], ["C", 0.3338, 0.0021, 0.5532], ["C", 0.1675, 0.168, 0.552], ["C", 0.3332, 0.5035, 0.5527], ["C", 0.5027, 0.8398, 0.5531], ["C", 0.5, 0.3338, 0.5525], ["C", 0.6639, 0.6684, 0.5529], ["C", 0.8345, 0.0033, 0.5526], ["C", 0.6707, 0.1726, 0.554], ["C", 0.835, 0.5026, 0.5536], ["C", 0.9979, 0.8339, 0.553], ["C", 0.0016, 0.3362, 0.5523], ["Si", 0.1674, 0.6673, 0.5146], ["Si", 0.3334, 0.0002, 0.5141], ["Si", 0.1668, 0.1667, 0.5134], ["Si", 0.3332, 0.5009, 0.5137], ["Si", 0.5002, 0.8346, 0.514], ["Si", 0.5, 0.333, 0.5137], ["Si", 0.6661, 0.667, 0.5138], ["Si", 0.8334, 0.0006, 0.5138], ["Si", 0.6674, 0.1679, 0.5144], ["Si", 0.8335, 0.5001, 0.5142], ["Si", 0.9995, 0.8332, 0.5139], ["Si", 0.9999, 0.3336, 0.5137], ["C", 0.1667, 0.5, 0.5009], ["C", 0.3333, 0.8333, 0.5009], ["C", 0.1667, 1.0, 0.5009], ["C", 0.3333, 0.3333, 0.5009], ["C", 0.5, 0.6667, 0.5009], ["C", 0.5, 0.1667, 0.5009], ["C", 0.6667, 0.5, 0.5009], ["C", 0.8333, 0.8333, 0.5009], ["C", 0.6667, 1.0, 0.5009], ["C", 0.8333, 0.3333, 0.5009], ["C", 0.0, 0.6667, 0.5009], ["C", 0.0, 0.1667, 0.5009], ["Si", 0.1667, 0.5, 0.4618], ["Si", 0.3333, 0.8333, 0.4618], ["Si", 0.1667, 1.0, 0.4618], ["Si", 0.3333, 0.3333, 0.4618], ["Si", 0.5, 0.6667, 0.4618], ["Si", 0.5, 0.1667, 0.4618], ["Si", 0.6667, 0.5, 0.4618], ["Si", 0.8333, 0.8333, 0.4618], ["Si", 0.6667, 1.0, 0.4618], ["Si", 0.8333, 0.3333, 0.4618], ["Si", 0.0, 0.6667, 0.4618], ["Si", 0.0, 0.1667, 0.4618], ["C", 0.1667, 0.6667, 0.4488], ["C", 0.3333, 0.0, 0.4488], ["C", 0.1667, 0.1667, 0.4488], ["C", 0.3333, 0.5, 0.4488], ["C", 0.5, 0.8333, 0.4488], ["C", 0.5, 0.3333, 0.4488], ["C", 0.6667, 0.6667, 0.4488], ["C", 0.8333, 0.0, 0.4488], ["C", 0.6667, 0.1667, 0.4488], ["C", 0.8333, 0.5, 0.4488], ["C", 0.0, 0.8333, 0.4488], ["C", 0.0, 0.3333, 0.4488], ["Si", 0.1667, 0.6667, 0.4098], ["Si", 0.3333, 0.0, 0.4098], ["Si", 0.1667, 0.1667, 0.4098], ["Si", 0.3333, 0.5, 0.4098], ["Si", 0.5, 0.8333, 0.4098], ["Si", 0.5, 0.3333, 0.4098], ["Si", 0.6667, 0.6667, 0.4098], ["Si", 0.8333, 0.0, 0.4098], ["Si", 0.6667, 0.1667, 0.4098], ["Si", 0.8333, 0.5, 0.4098], ["Si", 0.0, 0.8333, 0.4098], ["Si", 0.0, 0.3333, 0.4098], ["C", 1.0, 0.5, 0.3969], ["C", 0.1667, 0.8333, 0.3969], ["C", 0.0, 0.0, 0.3969], ["C", 0.1667, 0.3333, 0.3969], ["C", 0.3333, 0.6667, 0.3969], ["C", 0.3333, 0.1667, 0.3969], ["C", 0.5, 0.5, 0.3969], ["C", 0.6667, 0.8333, 0.3969], ["C", 0.5, 1.0, 0.3969], ["C", 0.6667, 0.3333, 0.3969], ["C", 0.8333, 0.6667, 0.3969], ["C", 0.8333, 0.1667, 0.3969], ["Si", 1.0, 0.5, 0.3578], ["Si", 0.1667, 0.8333, 0.3578], ["Si", 0.0, 0.0, 0.3578], ["Si", 0.1667, 0.3333, 0.3578], ["Si", 0.3333, 0.6667, 0.3578], ["Si", 0.3333, 0.1667, 0.3578], ["Si", 0.5, 0.5, 0.3578], ["Si", 0.6667, 0.8333, 0.3578], ["Si", 0.5, 1.0, 0.3578], ["Si", 0.6667, 0.3333, 0.3578], ["Si", 0.8333, 0.6667, 0.3578], ["Si", 0.8333, 0.1667, 0.3578], ["C", 0.1667, 0.6667, 0.3448], ["C", 0.3333, 0.0, 0.3448], ["C", 0.1667, 0.1667, 0.3448], ["C", 0.3333, 0.5, 0.3448], ["C", 0.5, 0.8333, 0.3448], ["C", 0.5, 0.3333, 0.3448], ["C", 0.6667, 0.6667, 0.3448], ["C", 0.8333, 0.0, 0.3448], ["C", 0.6667, 0.1667, 0.3448], ["C", 0.8333, 0.5, 0.3448], ["C", 0.0, 0.8333, 0.3448], ["C", 0.0, 0.3333, 0.3448], ["H", 0.1667, 0.6667, 0.3227], ["H", 0.3333, 0.0, 0.3227], ["H", 0.1667, 0.1667, 0.3227], ["H", 0.3333, 0.5, 0.3227], ["H", 0.5, 0.8333, 0.3227], ["H", 0.5, 0.3333, 0.3227], ["H", 0.6667, 0.6667, 0.3227], ["H", 0.8333, 0.0, 0.3227], ["H", 0.6667, 0.1667, 0.3227], ["H", 0.8333, 0.5, 0.3227], ["H", 0.0, 0.8333, 0.3227], ["H", 0.0, 0.3333, 0.3227], ["Si", 0.0021, 0.5039, 0.9995], ["Si", 0.1672, 0.8342, 0.9994], ["Si", 0.0027, 0.0053, 0.0001], ["Si", 0.1689, 0.3383, 0.0014], ["Si", 0.334, 0.6692, 0.0006], ["Si", 0.3319, 0.1706, 0.9997], ["Si", 0.4992, 0.5039, 0.0008], ["Si", 0.6658, 0.8358, 0.9994], ["Si", 0.5047, 0.0031, 0.9986], ["Si", 0.6652, 0.336, 0.9978], ["Si", 0.8347, 0.6727, 0.0006], ["Si", 0.836, 0.1732, 0.0004], ["C", 0.1671, 0.6688, 0.0131], ["C", 0.3353, 0.0029, 0.0114], ["C", 0.167, 0.1705, 0.0138], ["C", 0.3341, 0.5036, 0.014], ["C", 0.5007, 0.8358, 0.0129], ["C", 0.5003, 0.3362, 0.0123], ["C", 0.6669, 0.6703, 0.0132], ["C", 0.8332, 0.0027, 0.0121], ["C", 0.6678, 0.171, 0.0123], ["C", 0.8338, 0.5028, 0.0117], ["C", 0.0028, 0.8379, 0.0129], ["C", 0.0017, 0.3382, 0.0134], ["Si", 0.1665, 0.6669, 0.052], ["Si", 0.3338, 0.0004, 0.0512], ["Si", 0.1668, 0.1672, 0.0522], ["Si", 0.3335, 0.5006, 0.0524], ["Si", 0.5003, 0.8338, 0.0518], ["Si", 0.5002, 0.3336, 0.0516], ["Si", 0.6665, 0.6674, 0.052], ["Si", 0.8331, 0.0003, 0.0516], ["Si", 0.6666, 0.1675, 0.0515], ["Si", 0.8332, 0.5001, 0.0514], ["Si", 0.0008, 0.8343, 0.0519], ["Si", 0.0002, 0.3343, 0.0521], ["C", 0.1667, 0.5, 0.0649], ["C", 0.3333, 0.8333, 0.0649], ["C", 0.1667, 1.0, 0.0649], ["C", 0.3333, 0.3333, 0.0649], ["C", 0.5, 0.6667, 0.0649], ["C", 0.5, 0.1667, 0.0649], ["C", 0.6667, 0.5, 0.0649], ["C", 0.8333, 0.8333, 0.0649], ["C", 0.6667, 1.0, 0.0649], ["C", 0.8333, 0.3333, 0.0649], ["C", 0.0, 0.6667, 0.0649], ["C", 0.0, 0.1667, 0.0649], ["Si", 0.1667, 0.5, 0.104], ["Si", 0.3333, 0.8333, 0.104], ["Si", 0.1667, 1.0, 0.104], ["Si", 0.3333, 0.3333, 0.104], ["Si", 0.5, 0.6667, 0.104], ["Si", 0.5, 0.1667, 0.104], ["Si", 0.6667, 0.5, 0.104], ["Si", 0.8333, 0.8333, 0.104], ["Si", 0.6667, 1.0, 0.104], ["Si", 0.8333, 0.3333, 0.104], ["Si", 0.0, 0.6667, 0.104], ["Si", 0.0, 0.1667, 0.104], ["C", 0.1667, 0.6667, 0.117], ["C", 0.3333, 0.0, 0.117], ["C", 0.1667, 0.1667, 0.117], ["C", 0.3333, 0.5, 0.117], ["C", 0.5, 0.8333, 0.117], ["C", 0.5, 0.3333, 0.117], ["C", 0.6667, 0.6667, 0.117], ["C", 0.8333, 0.0, 0.117], ["C", 0.6667, 0.1667, 0.117], ["C", 0.8333, 0.5, 0.117], ["C", 0.0, 0.8333, 0.117], ["C", 0.0, 0.3333, 0.117], ["Si", 0.1667, 0.6667, 0.156], ["Si", 0.3333, 0.0, 0.156], ["Si", 0.1667, 0.1667, 0.156], ["Si", 0.3333, 0.5, 0.156], ["Si", 0.5, 0.8333, 0.156], ["Si", 0.5, 0.3333, 0.156], ["Si", 0.6667, 0.6667, 0.156], ["Si", 0.8333, 0.0, 0.156], ["Si", 0.6667, 0.1667, 0.156], ["Si", 0.8333, 0.5, 0.156], ["Si", 0.0, 0.8333, 0.156], ["Si", 0.0, 0.3333, 0.156], ["C", 1.0, 0.5, 0.1688], ["C", 0.1667, 0.8333, 0.1688], ["C", 0.0, 0.0, 0.1688], ["C", 0.1667, 0.3333, 0.1688], ["C", 0.3333, 0.6667, 0.1688], ["C", 0.3333, 0.1667, 0.1688], ["C", 0.5, 0.5, 0.1688], ["C", 0.6667, 0.8333, 0.1688], ["C", 0.5, 1.0, 0.1688], ["C", 0.6667, 0.3333, 0.1688], ["C", 0.8333, 0.6667, 0.1688], ["C", 0.8333, 0.1667, 0.1688], ["Si", 1.0, 0.5, 0.2079], ["Si", 0.1667, 0.8333, 0.2079], ["Si", 0.0, 0.0, 0.2079], ["Si", 0.1667, 0.3333, 0.2079], ["Si", 0.3333, 0.6667, 0.2079], ["Si", 0.3333, 0.1667, 0.2079], ["Si", 0.5, 0.5, 0.2079], ["Si", 0.6667, 0.8333, 0.2079], ["Si", 0.5, 1.0, 0.2079], ["Si", 0.6667, 0.3333, 0.2079], ["Si", 0.8333, 0.6667, 0.2079], ["Si", 0.8333, 0.1667, 0.2079], ["C", 0.1667, 0.6667, 0.221], ["C", 0.3333, 0.0, 0.221], ["C", 0.1667, 0.1667, 0.221], ["C", 0.3333, 0.5, 0.221], ["C", 0.5, 0.8333, 0.221], ["C", 0.5, 0.3333, 0.221], ["C", 0.6667, 0.6667, 0.221], ["C", 0.8333, 0.0, 0.221], ["C", 0.6667, 0.1667, 0.221], ["C", 0.8333, 0.5, 0.221], ["C", 0.0, 0.8333, 0.221], ["C", 0.0, 0.3333, 0.221], ["H", 0.1667, 0.6667, 0.243], ["H", 0.3333, 0.0, 0.243], ["H", 0.1667, 0.1667, 0.243], ["H", 0.3333, 0.5, 0.243], ["H", 0.5, 0.8333, 0.243], ["H", 0.5, 0.3333, 0.243], ["H", 0.6667, 0.6667, 0.243], ["H", 0.8333, 0.0, 0.243], ["H", 0.6667, 0.1667, 0.243], ["H", 0.8333, 0.5, 0.243], ["H", 0.0, 0.8333, 0.243], ["H", 0.0, 0.3333, 0.243], ["O", 0.8321, 0.691, 0.9673], ["Nb", 0.163, 0.1488, 0.9405], ["O", 0.1614, 0.7017, 0.6983], ["Hf", 0.54, 0.8818, 0.9347], ["O", 0.3866, 0.0232, 0.7087], ["O", 0.4911, 0.5156, 0.967], ["O", 0.3936, 0.782, 0.6573], ["Hf", 0.1277, 0.9649, 0.6289], ["O", 0.9998, 0.4749, 0.6598], ["O", 0.2677, 0.1784, 0.862], ["Nb", 0.3179, 0.3381, 0.627], ["O", 0.1188, 0.7722, 0.8291], ["O", 0.6602, 0.5481, 0.7613], ["O", 0.6612, 0.8312, 0.965], ["O", 0.5229, 0.9985, 0.9655], ["O", 0.4419, 0.2409, 0.7657], ["O", 0.0402, 0.6841, 0.9092], ["Nb", 0.9683, 0.3265, 0.9382], ["O", 0.4846, 0.4825, 0.5986], ["Nb", 0.1627, 0.4453, 0.789], ["Hf", 0.0384, 0.3719, 0.6284], ["Hf", 0.6367, 0.3259, 0.923], ["O", 0.0009, 0.0071, 0.5988], ["O", 0.7508, 0.2272, 0.8309], ["O", 0.6568, 0.3481, 0.6013], ["O", 0.139, 0.2997, 0.8165], ["O", 0.6767, 0.9609, 0.9044], ["O", 0.8536, 0.1963, 0.9668], ["Nb", 0.5265, 0.4848, 0.8611], ["O", 0.3139, 0.1727, 0.9663], ["Nb", 0.5108, 0.7614, 0.6312], ["Nb", 0.6854, 0.5507, 0.7212], ["O", 0.3154, 0.3452, 0.9229], ["O", 0.6478, 0.1888, 0.6512], ["O", 0.4651, 0.1351, 0.9175], ["Nb", 0.292, 0.7997, 0.8139], ["Hf", 0.5805, 0.0243, 0.8359], ["O", 0.198, 0.1705, 0.6443], ["O", 0.1768, 0.0465, 0.9136], ["O", 0.5355, 0.3647, 0.7094], ["O", 0.1593, 0.8137, 0.9657], ["O", 0.6748, 0.8518, 0.5996], ["O", 0.5517, 0.4416, 0.8215], ["O", 0.3421, 0.4588, 0.8637], ["O", 0.8657, 0.5734, 0.709], ["O", 0.1684, 0.3302, 0.5983], ["Nb", 0.8493, 0.0139, 0.6288], ["O", 0.1557, 0.8487, 0.5997], ["O", 0.6571, 0.3345, 0.9645], ["O", 0.231, 0.1739, 0.7208], ["O", 0.6595, 0.6821, 0.7072], ["O", 0.405, 0.8012, 0.8414], ["Nb", 0.3937, 0.1866, 0.7264], ["O", 0.5105, 0.671, 0.9242], ["O", 0.8777, 0.542, 0.857], ["O", 0.547, 0.3562, 0.8845], ["O", 0.0113, 0.5052, 0.965], ["O", 0.0787, 0.3727, 0.7585], ["O", 0.4407, 0.9869, 0.8038], ["O", 0.341, 0.028, 0.6467], ["Nb", 0.8018, 0.9266, 0.8765], ["O", 0.3252, 0.1689, 0.5997], ["Nb", 0.6722, 0.5329, 0.6273], ["O", 0.0243, 0.2046, 0.9236], ["O", 0.2335, 0.9018, 0.877], ["O", 0.8023, 0.57, 0.6542], ["O", 0.1755, 0.3474, 0.9673], ["Nb", 0.3527, 0.0937, 0.8838], ["O", 0.8627, 0.1766, 0.6001], ["O", 0.9441, 0.183, 0.6485], ["O", 0.3371, 0.8046, 0.9207], ["O", 0.0118, 0.4725, 0.8081], ["O", 0.0051, 0.488, 0.6], ["Nb", 0.9109, 0.4034, 0.8407], ["O", 0.0164, 0.0191, 0.9665], ["O", 0.9582, 0.1076, 0.8721], ["O", 0.3315, 0.6642, 0.9666], ["O", 0.5045, 0.0982, 0.8632], ["O", 0.9207, 0.8483, 0.8634], ["O", 0.6874, 0.5343, 0.9225], ["O", 0.8032, 0.6515, 0.5993], ["Nb", 0.9904, 0.6194, 0.6776], ["O", 0.824, 0.3238, 0.9167], ["O", 0.3744, 0.6888, 0.6004], ["O", 0.5799, 0.6377, 0.642], ["Hf", 0.1472, 0.2754, 0.8562], ["O", 0.6673, 0.9335, 0.6462], ["O", 0.6401, 0.6678, 0.8704], ["Nb", 0.5196, 0.1679, 0.6278], ["Hf", 0.3044, 0.8798, 0.6777], ["O", 0.8294, 0.8374, 0.9151], ["O", 0.1001, 0.8077, 0.6587], ["Nb", 0.7141, 0.6987, 0.9384], ["O", 0.9276, 0.9132, 0.645], ["O", 0.2488, 0.4489, 0.6432], ["O", 0.2715, 0.6602, 0.7879], ["O", 0.0395, 0.3896, 0.8637], ["O", 0.7013, 0.9363, 0.8462], ["O", 0.3656, 0.4652, 0.7798], ["O", 0.1649, 0.5039, 0.9255], ["Hf", 0.0287, 0.7518, 0.8672], ["Nb", 0.3449, 0.5091, 0.9399], ["O", 0.499, 0.3467, 0.6416], ["Nb", 0.1587, 0.6907, 0.9363], ["Nb", 0.504, 0.4203, 0.7841], ["O", 0.5118, 0.0271, 0.6004]]}, "structure_after_r2scan": {"lattice_angstrom": [[9.228, 5.328, 0.0], [-9.228, 5.328, 0.0], [0.0, 0.0, 48.437]], "sites_fractional": [["Si", 0.002, 0.4986, 0.5667], ["Si", 0.1646, 0.8339, 0.5665], ["Si", 0.9996, 1.0, 0.5651], ["Si", 0.1659, 0.3312, 0.564], ["Si", 0.3392, 0.6703, 0.5664], ["Si", 0.3319, 0.1657, 0.5654], ["Si", 0.4954, 0.4956, 0.5648], ["Si", 0.6676, 0.8356, 0.5652], ["Si", 0.5011, 0.0037, 0.5661], ["Si", 0.6661, 0.3356, 0.5665], ["Si", 0.829, 0.6646, 0.5653], ["Si", 0.8382, 0.1683, 0.5663], ["C", 0.1689, 0.6679, 0.5544], ["C", 0.3328, 0.9995, 0.5531], ["C", 0.1665, 0.1653, 0.5521], ["C", 0.3322, 0.5007, 0.5526], ["C", 0.5018, 0.8372, 0.553], ["C", 0.4996, 0.3317, 0.5523], ["C", 0.6631, 0.6657, 0.5529], ["C", 0.8339, 0.0007, 0.5526], ["C", 0.6698, 0.1698, 0.554], ["C", 0.8344, 0.5, 0.5536], ["C", 0.9971, 0.8315, 0.553], ["C", 0.0008, 0.3336, 0.5523], ["Si", 0.1672, 0.6669, 0.5145], ["Si", 0.3332, 0.9997, 0.514], ["Si", 0.1666, 0.1661, 0.5135], ["Si", 0.333, 0.5004, 0.5137], ["Si", 0.5001, 0.8342, 0.5139], ["Si", 0.5, 0.3327, 0.5137], ["Si", 0.6659, 0.6665, 0.5138], ["Si", 0.8334, 0.0002, 0.5137], ["Si", 0.6674, 0.1675, 0.5143], ["Si", 0.8335, 0.4997, 0.5142], ["Si", 0.9993, 0.8327, 0.5139], ["Si", 0.9999, 0.3332, 0.5137], ["C", 0.1667, 0.5, 0.5009], ["C", 0.3333, 0.8333, 0.5009], ["C", 0.1667, 1.0, 0.5009], ["C", 0.3333, 0.3333, 0.5009], ["C", 0.5, 0.6667, 0.5009], ["C", 0.5, 0.1667, 0.5009], ["C", 0.6667, 0.5, 0.5009], ["C", 0.8333, 0.8333, 0.5009], ["C", 0.6667, 1.0, 0.5009], ["C", 0.8333, 0.3333, 0.5009], ["C", 0.0, 0.6667, 0.5009], ["C", 0.0, 0.1667, 0.5009], ["Si", 0.1667, 0.5, 0.4618], ["Si", 0.3333, 0.8333, 0.4618], ["Si", 0.1667, 1.0, 0.4618], ["Si", 0.3333, 0.3333, 0.4618], ["Si", 0.5, 0.6667, 0.4618], ["Si", 0.5, 0.1667, 0.4618], ["Si", 0.6667, 0.5, 0.4618], ["Si", 0.8333, 0.8333, 0.4618], ["Si", 0.6667, 1.0, 0.4618], ["Si", 0.8333, 0.3333, 0.4618], ["Si", 0.0, 0.6667, 0.4618], ["Si", 0.0, 0.1667, 0.4618], ["C", 0.1667, 0.6667, 0.4488], ["C", 0.3333, 0.0, 0.4488], ["C", 0.1667, 0.1667, 0.4488], ["C", 0.3333, 0.5, 0.4488], ["C", 0.5, 0.8333, 0.4488], ["C", 0.5, 0.3333, 0.4488], ["C", 0.6667, 0.6667, 0.4488], ["C", 0.8333, 0.0, 0.4488], ["C", 0.6667, 0.1667, 0.4488], ["C", 0.8333, 0.5, 0.4488], ["C", 0.0, 0.8333, 0.4488], ["C", 0.0, 0.3333, 0.4488], ["Si", 0.1667, 0.6667, 0.4098], ["Si", 0.3333, 0.0, 0.4098], ["Si", 0.1667, 0.1667, 0.4098], ["Si", 0.3333, 0.5, 0.4098], ["Si", 0.5, 0.8333, 0.4098], ["Si", 0.5, 0.3333, 0.4098], ["Si", 0.6667, 0.6667, 0.4098], ["Si", 0.8333, 0.0, 0.4098], ["Si", 0.6667, 0.1667, 0.4098], ["Si", 0.8333, 0.5, 0.4098], ["Si", 0.0, 0.8333, 0.4098], ["Si", 0.0, 0.3333, 0.4098], ["C", 1.0, 0.5, 0.3969], ["C", 0.1667, 0.8333, 0.3969], ["C", 0.0, 0.0, 0.3969], ["C", 0.1667, 0.3333, 0.3969], ["C", 0.3333, 0.6667, 0.3969], ["C", 0.3333, 0.1667, 0.3969], ["C", 0.5, 0.5, 0.3969], ["C", 0.6667, 0.8333, 0.3969], ["C", 0.5, 1.0, 0.3969], ["C", 0.6667, 0.3333, 0.3969], ["C", 0.8333, 0.6667, 0.3969], ["C", 0.8333, 0.1667, 0.3969], ["Si", 1.0, 0.5, 0.3578], ["Si", 0.1667, 0.8333, 0.3578], ["Si", 0.0, 0.0, 0.3578], ["Si", 0.1667, 0.3333, 0.3578], ["Si", 0.3333, 0.6667, 0.3578], ["Si", 0.3333, 0.1667, 0.3578], ["Si", 0.5, 0.5, 0.3578], ["Si", 0.6667, 0.8333, 0.3578], ["Si", 0.5, 1.0, 0.3578], ["Si", 0.6667, 0.3333, 0.3578], ["Si", 0.8333, 0.6667, 0.3578], ["Si", 0.8333, 0.1667, 0.3578], ["C", 0.1667, 0.6667, 0.3448], ["C", 0.3333, 0.0, 0.3448], ["C", 0.1667, 0.1667, 0.3448], ["C", 0.3333, 0.5, 0.3448], ["C", 0.5, 0.8333, 0.3448], ["C", 0.5, 0.3333, 0.3448], ["C", 0.6667, 0.6667, 0.3448], ["C", 0.8333, 0.0, 0.3448], ["C", 0.6667, 0.1667, 0.3448], ["C", 0.8333, 0.5, 0.3448], ["C", 0.0, 0.8333, 0.3448], ["C", 0.0, 0.3333, 0.3448], ["H", 0.1667, 0.6667, 0.3227], ["H", 0.3333, 0.0, 0.3227], ["H", 0.1667, 0.1667, 0.3227], ["H", 0.3333, 0.5, 0.3227], ["H", 0.5, 0.8333, 0.3227], ["H", 0.5, 0.3333, 0.3227], ["H", 0.6667, 0.6667, 0.3227], ["H", 0.8333, 0.0, 0.3227], ["H", 0.6667, 0.1667, 0.3227], ["H", 0.8333, 0.5, 0.3227], ["H", 0.0, 0.8333, 0.3227], ["H", 0.0, 0.3333, 0.3227], ["Si", 0.0003, 0.4991, 0.9998], ["Si", 0.1653, 0.8298, 0.9997], ["Si", 0.0025, 0.0012, 0.9998], ["Si", 0.1666, 0.333, 0.0013], ["Si", 0.3309, 0.664, 0.001], ["Si", 0.3329, 0.168, 0.0002], ["Si", 0.4983, 0.5009, 0.0011], ["Si", 0.6642, 0.8319, 0.9983], ["Si", 0.5037, 0.9978, 0.9991], ["Si", 0.6638, 0.3298, 0.999], ["Si", 0.8318, 0.6674, 0.0006], ["Si", 0.8346, 0.1683, 0.0006], ["C", 0.1652, 0.6651, 0.0133], ["C", 0.3343, 0.9993, 0.0114], ["C", 0.1665, 0.1667, 0.0137], ["C", 0.3321, 0.499, 0.0139], ["C", 0.4991, 0.8306, 0.0128], ["C", 0.5001, 0.3339, 0.0127], ["C", 0.6657, 0.6675, 0.0131], ["C", 0.8327, 0.9988, 0.0117], ["C", 0.6669, 0.1661, 0.0129], ["C", 0.8324, 0.4988, 0.0118], ["C", 0.0006, 0.8335, 0.0126], ["C", 0.0004, 0.334, 0.0135], ["Si", 0.1662, 0.6663, 0.0521], ["Si", 0.3335, 0.9996, 0.0513], ["Si", 0.1665, 0.1666, 0.0522], ["Si", 0.3331, 0.4998, 0.0524], ["Si", 0.5001, 0.8327, 0.0517], ["Si", 0.5001, 0.3334, 0.0518], ["Si", 0.6662, 0.6671, 0.0519], ["Si", 0.8328, 0.9993, 0.0514], ["Si", 0.6666, 0.1665, 0.0517], ["Si", 0.8331, 0.4994, 0.0515], ["Si", 0.0003, 0.8335, 0.0518], ["Si", 0.0001, 0.3336, 0.0522], ["C", 0.1667, 0.5, 0.0649], ["C", 0.3333, 0.8333, 0.0649], ["C", 0.1667, 1.0, 0.0649], ["C", 0.3333, 0.3333, 0.0649], ["C", 0.5, 0.6667, 0.0649], ["C", 0.5, 0.1667, 0.0649], ["C", 0.6667, 0.5, 0.0649], ["C", 0.8333, 0.8333, 0.0649], ["C", 0.6667, 1.0, 0.0649], ["C", 0.8333, 0.3333, 0.0649], ["C", 0.0, 0.6667, 0.0649], ["C", 0.0, 0.1667, 0.0649], ["Si", 0.1667, 0.5, 0.104], ["Si", 0.3333, 0.8333, 0.104], ["Si", 0.1667, 1.0, 0.104], ["Si", 0.3333, 0.3333, 0.104], ["Si", 0.5, 0.6667, 0.104], ["Si", 0.5, 0.1667, 0.104], ["Si", 0.6667, 0.5, 0.104], ["Si", 0.8333, 0.8333, 0.104], ["Si", 0.6667, 1.0, 0.104], ["Si", 0.8333, 0.3333, 0.104], ["Si", 0.0, 0.6667, 0.104], ["Si", 0.0, 0.1667, 0.104], ["C", 0.1667, 0.6667, 0.117], ["C", 0.3333, 0.0, 0.117], ["C", 0.1667, 0.1667, 0.117], ["C", 0.3333, 0.5, 0.117], ["C", 0.5, 0.8333, 0.117], ["C", 0.5, 0.3333, 0.117], ["C", 0.6667, 0.6667, 0.117], ["C", 0.8333, 0.0, 0.117], ["C", 0.6667, 0.1667, 0.117], ["C", 0.8333, 0.5, 0.117], ["C", 0.0, 0.8333, 0.117], ["C", 0.0, 0.3333, 0.117], ["Si", 0.1667, 0.6667, 0.156], ["Si", 0.3333, 0.0, 0.156], ["Si", 0.1667, 0.1667, 0.156], ["Si", 0.3333, 0.5, 0.156], ["Si", 0.5, 0.8333, 0.156], ["Si", 0.5, 0.3333, 0.156], ["Si", 0.6667, 0.6667, 0.156], ["Si", 0.8333, 0.0, 0.156], ["Si", 0.6667, 0.1667, 0.156], ["Si", 0.8333, 0.5, 0.156], ["Si", 0.0, 0.8333, 0.156], ["Si", 0.0, 0.3333, 0.156], ["C", 1.0, 0.5, 0.1688], ["C", 0.1667, 0.8333, 0.1688], ["C", 0.0, 0.0, 0.1688], ["C", 0.1667, 0.3333, 0.1688], ["C", 0.3333, 0.6667, 0.1688], ["C", 0.3333, 0.1667, 0.1688], ["C", 0.5, 0.5, 0.1688], ["C", 0.6667, 0.8333, 0.1688], ["C", 0.5, 1.0, 0.1688], ["C", 0.6667, 0.3333, 0.1688], ["C", 0.8333, 0.6667, 0.1688], ["C", 0.8333, 0.1667, 0.1688], ["Si", 1.0, 0.5, 0.2079], ["Si", 0.1667, 0.8333, 0.2079], ["Si", 0.0, 0.0, 0.2079], ["Si", 0.1667, 0.3333, 0.2079], ["Si", 0.3333, 0.6667, 0.2079], ["Si", 0.3333, 0.1667, 0.2079], ["Si", 0.5, 0.5, 0.2079], ["Si", 0.6667, 0.8333, 0.2079], ["Si", 0.5, 1.0, 0.2079], ["Si", 0.6667, 0.3333, 0.2079], ["Si", 0.8333, 0.6667, 0.2079], ["Si", 0.8333, 0.1667, 0.2079], ["C", 0.1667, 0.6667, 0.221], ["C", 0.3333, 0.0, 0.221], ["C", 0.1667, 0.1667, 0.221], ["C", 0.3333, 0.5, 0.221], ["C", 0.5, 0.8333, 0.221], ["C", 0.5, 0.3333, 0.221], ["C", 0.6667, 0.6667, 0.221], ["C", 0.8333, 0.0, 0.221], ["C", 0.6667, 0.1667, 0.221], ["C", 0.8333, 0.5, 0.221], ["C", 0.0, 0.8333, 0.221], ["C", 0.0, 0.3333, 0.221], ["H", 0.1667, 0.6667, 0.243], ["H", 0.3333, 0.0, 0.243], ["H", 0.1667, 0.1667, 0.243], ["H", 0.3333, 0.5, 0.243], ["H", 0.5, 0.8333, 0.243], ["H", 0.5, 0.3333, 0.243], ["H", 0.6667, 0.6667, 0.243], ["H", 0.8333, 0.0, 0.243], ["H", 0.6667, 0.1667, 0.243], ["H", 0.8333, 0.5, 0.243], ["H", 0.0, 0.8333, 0.243], ["H", 0.0, 0.3333, 0.243], ["O", 0.8232, 0.6765, 0.9671], ["Nb", 0.1728, 0.1464, 0.9408], ["O", 0.1516, 0.6803, 0.698], ["Hf", 0.5384, 0.8989, 0.9312], ["O", 0.3942, 0.9857, 0.7083], ["O", 0.4898, 0.5141, 0.9672], ["O", 0.3864, 0.7608, 0.6565], ["Hf", 0.1198, 0.9499, 0.6296], ["O", 0.9907, 0.4582, 0.6594], ["O", 0.2853, 0.1472, 0.8603], ["Nb", 0.3139, 0.3276, 0.6269], ["O", 0.1161, 0.7079, 0.8309], ["O", 0.6513, 0.4929, 0.7636], ["O", 0.6584, 0.8243, 0.9639], ["O", 0.522, 0.9892, 0.9662], ["O", 0.44, 0.1803, 0.7677], ["O", 0.0269, 0.6554, 0.9104], ["Nb", 0.9727, 0.3136, 0.9387], ["O", 0.482, 0.4769, 0.5985], ["Nb", 0.1495, 0.3769, 0.7888], ["Hf", 0.0336, 0.3608, 0.6277], ["Hf", 0.6333, 0.2943, 0.9251], ["O", 0.9985, 0.0009, 0.5991], ["O", 0.7386, 0.1716, 0.831], ["O", 0.6545, 0.3423, 0.6011], ["O", 0.1194, 0.2252, 0.8151], ["O", 0.6779, 0.9351, 0.9005], ["O", 0.8521, 0.187, 0.9668], ["Nb", 0.4978, 0.4156, 0.8625], ["O", 0.3234, 0.1758, 0.9665], ["Nb", 0.5096, 0.7505, 0.6304], ["Nb", 0.6683, 0.5051, 0.7235], ["O", 0.3174, 0.343, 0.9236], ["O", 0.644, 0.1807, 0.6504], ["O", 0.5032, 0.078, 0.9167], ["Nb", 0.2884, 0.7335, 0.8158], ["Hf", 0.5751, 0.9659, 0.8362], ["O", 0.1927, 0.1581, 0.6437], ["O", 0.2138, 0.0503, 0.9156], ["O", 0.5202, 0.3186, 0.7118], ["O", 0.1551, 0.8059, 0.9658], ["O", 0.6734, 0.8454, 0.5993], ["O", 0.5388, 0.3772, 0.8239], ["O", 0.3215, 0.4105, 0.8622], ["O", 0.8507, 0.5457, 0.7086], ["O", 0.1662, 0.3232, 0.5981], ["Nb", 0.8452, 0.0046, 0.6286], ["O", 0.1538, 0.843, 0.5998], ["O", 0.653, 0.3161, 0.9656], ["O", 0.2181, 0.1052, 0.7237], ["O", 0.6277, 0.6306, 0.7116], ["O", 0.4008, 0.7457, 0.8444], ["Nb", 0.389, 0.1352, 0.7284], ["O", 0.5029, 0.6662, 0.9235], ["O", 0.8711, 0.484, 0.8578], ["O", 0.5211, 0.2938, 0.8892], ["O", 0.0101, 0.4961, 0.9653], ["O", 0.0741, 0.3133, 0.7573], ["O", 0.4359, 0.9175, 0.8041], ["O", 0.3348, 0.013, 0.647], ["Nb", 0.7967, 0.8798, 0.8764], ["O", 0.327, 0.1664, 0.5994], ["Nb", 0.6694, 0.5219, 0.6263], ["O", 0.0266, 0.1912, 0.923], ["O", 0.2136, 0.8697, 0.8774], ["O", 0.7983, 0.5566, 0.6532], ["O", 0.169, 0.3358, 0.967], ["Nb", 0.3565, 0.0537, 0.8844], ["O", 0.8609, 0.1711, 0.6001], ["O", 0.9438, 0.1728, 0.6483], ["O", 0.3276, 0.7877, 0.921], ["O", 0.9983, 0.4077, 0.8068], ["O", 0.005, 0.4835, 0.6], ["Nb", 0.9014, 0.3467, 0.8402], ["O", 0.0246, 0.0149, 0.9661], ["O", 0.9656, 0.0513, 0.8734], ["O", 0.3178, 0.6488, 0.967], ["O", 0.4909, 0.0398, 0.8622], ["O", 0.8984, 0.7817, 0.8626], ["O", 0.6593, 0.4984, 0.9247], ["O", 0.8017, 0.6467, 0.5992], ["Nb", 0.9801, 0.6002, 0.6779], ["O", 0.8275, 0.3143, 0.9176], ["O", 0.3716, 0.6817, 0.6001], ["O", 0.5789, 0.6281, 0.6417], ["Hf", 0.1399, 0.2174, 0.8547], ["O", 0.6609, 0.9249, 0.6458], ["O", 0.6147, 0.5972, 0.8704], ["Nb", 0.5116, 0.1568, 0.6277], ["Hf", 0.2958, 0.8549, 0.6767], ["O", 0.8165, 0.7988, 0.9143], ["O", 0.0907, 0.7903, 0.6588], ["Nb", 0.6954, 0.6716, 0.9391], ["O", 0.9184, 0.899, 0.645], ["O", 0.244, 0.4371, 0.6431], ["O", 0.2703, 0.5901, 0.791], ["O", 0.0258, 0.3245, 0.8627], ["O", 0.7035, 0.8842, 0.8443], ["O", 0.3527, 0.3913, 0.7811], ["O", 0.1603, 0.4921, 0.9252], ["Hf", 0.0156, 0.6974, 0.8678], ["Nb", 0.3435, 0.5088, 0.94], ["O", 0.4948, 0.3369, 0.6415], ["Nb", 0.1514, 0.6766, 0.938], ["Nb", 0.4979, 0.3578, 0.7862], ["O", 0.5085, 0.0211, 0.6001]]}, "definitions": "The barrier for holes is the channel's valence edge less the insulator's, and that for electrons is the insulator's conduction edge less the channel's. By our own rule, the glass's valence edge passes over one filled level for every 20 anions, which in oxides usually puts it 0.2 to 0.7 eV under the highest, and with nitrogen can put it further. Its conduction edge passes over up to as many empty levels that are spread over fewer than ten atoms.", "run_times": ["r²SCAN and HSE06 on the channel's crystal (8 atoms): 8 s on 16 vCPUs (Intel Xeon).", "melt, quench and vibrations of the glass with PET-MAD, 6 runs (97 atoms): 1,146 to 1,656 s each on 4 vCPUs (Intel Xeon).", "r²SCAN relaxation of the glass in the DFT code, 6 runs (97 atoms): 334 to 784 s each on 16 vCPUs (AMD EPYC).", "levels of the glass in the DFT code, once with HSE06 and twice with dielectric-dependent PBE0, 6 runs (97 atoms): 303 to 665 s each on 16 vCPUs (AMD EPYC, Intel Xeon).", "melt and quench of the insulator on the channel with PET-MAD, 10 runs (274 atoms): 1,263 to 2,039 s each on 16 vCPUs (AMD EPYC).", "r²SCAN relaxation of the stack in the DFT code, 10 runs (370 atoms): 253 to 561 s each on 16 vCPUs (AMD EPYC, Intel Xeon)."]}